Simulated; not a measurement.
{"material": "amorphous Y₀.₉B₀.₁O₁.₅ on GaN", "family": "amorphous insulators on GaN and silicon carbide", "design": {"channel": "GaN", "host": "Y", "guest": "B", "share": 0.1, "nitrogen": 0}, "what": "one periodic stack of amorphous Y₀.₉B₀.₁O₁.₅ and GaN(0001), with two interfaces", "formula": "Ga120Y38B4H18N120O72", "method": "Quenched from the melt with the learned potential PET-MAD, and partly relaxed in r²SCAN with the channel's inner planes held. The barriers use this stack's line-up, HSE06 edges for the channel, and dielectric-dependent PBE0 edges for the vibrating glass. The channel is two mirrored halves, whose backs are capped with hydrogen and face each other across a gap.", "check_against_measurements": {"summary": "Barriers for holes were compared with 18 photoemission values from three groups, mostly of simple oxides on GaN. A change of insulator within one group's values was 0.63 eV off, against 1.03 eV for predicting no change, but among the metal oxides alone it was hardly better than predicting no change. Barriers for electrons failed the same check (1.6 eV off, no better than no change), and oxynitrides, the interface's own dipole and the other properties are unchecked.", "properties": {"barrier for holes": {"bar": "missed, with an error in a change of 0.63 eV, where 0.5 was allowed and predicting no change gives 1.03", "least_change_taken_as_resolved": "0.65 eV"}}, "failed": {"barrier for electrons": "an error in a change of 1.63 eV, against a bar of 0.50 and 1.60 for predicting no change"}}, "known_limit": "Against 12 measured cases on GaN and SiC, ten of this method's conduction edges were within about 0.8 eV, as often high as low. MgO's was about 3 eV too low, and that of an oxide of Al and Ti 1.5 eV too high. So a change in the barrier for electrons between insulators was no better than predicting none.", "caveats": ["By our own rule, a cell is partly crystallised if its cations' strongest Bragg peak is over half a perfect crystal's. Glassy ones have 0.15 to 0.4 of it, and some lie between.", "The hybrid's gaps of these glasses can miss those of real films by about 2 eV either way. Silica's is 9.9 eV against a measured 8.9 (Afanas'ev and Stesmans, 2000), and MgO's barriers on GaN are 2.3 eV for holes and 0.1 for electrons, against a measured 1.2 and 2.8 (Supardan and colleagues, 2019)."], "quench_ps": 13.8, "partly_crystallised": false, "strongest_bragg_peak_of_the_cations": 0.195, "barriers_ev": {"electrons": 2.211, "holes": 0.581}, "r2scan_gap_at_one_k_point_ev": 2.051, "largest_force_left_ev_angstrom": 0.1, "structure_from_learned_potential": {"lattice_angstrom": [[9.567, 5.524, 0.0], [-9.567, 5.524, 0.0], [0.0, 0.0, 46.222]], "sites_fractional": [["Ga", 0.9958, 0.5005, 0.6064], ["Ga", 0.1654, 0.8328, 0.598], ["Ga", 0.0042, 0.0065, 0.6074], ["Ga", 0.1749, 0.3437, 0.6084], ["Ga", 0.3429, 0.6744, 0.6035], ["Ga", 0.3292, 0.1658, 0.6072], ["Ga", 0.5037, 0.4994, 0.6079], ["Ga", 0.6715, 0.8383, 0.6099], ["Ga", 0.5035, 0.9999, 0.6096], ["Ga", 0.6628, 0.3306, 0.6087], ["Ga", 0.831, 0.6652, 0.6101], ["Ga", 0.8455, 0.1726, 0.606], ["N", 0.1669, 0.6664, 0.5923], ["N", 0.3357, 0.0008, 0.5938], ["N", 0.1676, 0.1717, 0.5935], ["N", 0.3405, 0.505, 0.5923], ["N", 0.512, 0.8438, 0.5921], ["N", 0.4963, 0.3287, 0.5933], ["N", 0.6694, 0.6705, 0.5946], ["N", 0.838, 0.0005, 0.5932], ["N", 0.6705, 0.1673, 0.5946], ["N", 0.8279, 0.5005, 0.5934], ["N", 0.998, 0.8339, 0.5937], ["N", 0.0078, 0.341, 0.5924], ["Ga", 0.1663, 0.6641, 0.5495], ["Ga", 0.3368, 0.0026, 0.5502], ["Ga", 0.1666, 0.1679, 0.5511], ["Ga", 0.3343, 0.4995, 0.5507], ["Ga", 0.5034, 0.836, 0.5507], ["Ga", 0.5001, 0.3334, 0.5512], ["Ga", 0.6666, 0.6675, 0.552], ["Ga", 0.8329, 0.9993, 0.5511], ["Ga", 0.6674, 0.1671, 0.5518], ["Ga", 0.8317, 0.5, 0.5514], ["Ga", 0.9964, 0.8328, 0.5503], ["Ga", 0.0014, 0.3341, 0.5507], ["N", 0.0, 0.5, 0.537], ["N", 0.1667, 0.8333, 0.537], ["N", 0.0, 0.0, 0.537], ["N", 0.1667, 0.3333, 0.537], ["N", 0.3333, 0.6667, 0.537], ["N", 0.3333, 0.1667, 0.537], ["N", 0.5, 0.5, 0.537], ["N", 0.6667, 0.8333, 0.537], ["N", 0.5, 0.0, 0.537], ["N", 0.6667, 0.3333, 0.537], ["N", 0.8333, 0.6667, 0.537], ["N", 0.8333, 0.1667, 0.537], ["Ga", 0.0, 0.5, 0.4946], ["Ga", 0.1667, 0.8333, 0.4946], ["Ga", 0.0, 0.0, 0.4946], ["Ga", 0.1667, 0.3333, 0.4946], ["Ga", 0.3333, 0.6667, 0.4946], ["Ga", 0.3333, 0.1667, 0.4946], ["Ga", 0.5, 0.5, 0.4946], ["Ga", 0.6667, 0.8333, 0.4946], ["Ga", 0.5, 0.0, 0.4946], ["Ga", 0.6667, 0.3333, 0.4946], ["Ga", 0.8333, 0.6667, 0.4946], ["Ga", 0.8333, 0.1667, 0.4946], ["N", 0.1667, 0.6667, 0.4808], ["N", 0.3333, 1.0, 0.4808], ["N", 0.1667, 0.1667, 0.4808], ["N", 0.3333, 0.5, 0.4808], ["N", 0.5, 0.8333, 0.4808], ["N", 0.5, 0.3333, 0.4808], ["N", 0.6667, 0.6667, 0.4808], ["N", 0.8333, 1.0, 0.4808], ["N", 0.6667, 0.1667, 0.4808], ["N", 0.8333, 0.5, 0.4808], ["N", 0.0, 0.8333, 0.4808], ["N", 1.0, 0.3333, 0.4808], ["Ga", 0.1667, 0.6667, 0.4385], ["Ga", 0.3333, 1.0, 0.4385], ["Ga", 0.1667, 0.1667, 0.4385], ["Ga", 0.3333, 0.5, 0.4385], ["Ga", 0.5, 0.8333, 0.4385], ["Ga", 0.5, 0.3333, 0.4385], ["Ga", 0.6667, 0.6667, 0.4385], ["Ga", 0.8333, 1.0, 0.4385], ["Ga", 0.6667, 0.1667, 0.4385], ["Ga", 0.8333, 0.5, 0.4385], ["Ga", 0.0, 0.8333, 0.4385], ["Ga", 1.0, 0.3333, 0.4385], ["N", 0.0, 0.5, 0.4246], ["N", 0.1667, 0.8333, 0.4246], ["N", 0.0, 0.0, 0.4246], ["N", 0.1667, 0.3333, 0.4246], ["N", 0.3333, 0.6667, 0.4246], ["N", 0.3333, 0.1667, 0.4246], ["N", 0.5, 0.5, 0.4246], ["N", 0.6667, 0.8333, 0.4246], ["N", 0.5, 0.0, 0.4246], ["N", 0.6667, 0.3333, 0.4246], ["N", 0.8333, 0.6667, 0.4246], ["N", 0.8333, 0.1667, 0.4246], ["Ga", 0.0, 0.5, 0.3823], ["Ga", 0.1667, 0.8333, 0.3823], ["Ga", 0.0, 0.0, 0.3823], ["Ga", 0.1667, 0.3333, 0.3823], ["Ga", 0.3333, 0.6667, 0.3823], ["Ga", 0.3333, 0.1667, 0.3823], ["Ga", 0.5, 0.5, 0.3823], ["Ga", 0.6667, 0.8333, 0.3823], ["Ga", 0.5, 0.0, 0.3823], ["Ga", 0.6667, 0.3333, 0.3823], ["Ga", 0.8333, 0.6667, 0.3823], ["Ga", 0.8333, 0.1667, 0.3823], ["N", 0.1667, 0.6667, 0.3684], ["N", 0.3333, 1.0, 0.3684], ["N", 0.1667, 0.1667, 0.3684], ["N", 0.3333, 0.5, 0.3684], ["N", 0.5, 0.8333, 0.3684], ["N", 0.5, 0.3333, 0.3684], ["N", 0.6667, 0.6667, 0.3684], ["N", 0.8333, 1.0, 0.3684], ["N", 0.6667, 0.1667, 0.3684], ["N", 0.8333, 0.5, 0.3684], ["N", 0.0, 0.8333, 0.3684], ["N", 1.0, 0.3333, 0.3684], ["H", 0.3333, 1.0, 0.3463], ["H", 0.1667, 0.1667, 0.3463], ["H", 0.3333, 0.5, 0.3463], ["H", 0.5, 0.8333, 0.3463], ["H", 0.6667, 0.6667, 0.3463], ["H", 0.6667, 0.1667, 0.3463], ["H", 0.8333, 0.5, 0.3463], ["H", 0.0, 0.8333, 0.3463], ["H", 1.0, 0.3333, 0.3463], ["Ga", 0.0073, 0.5027, 0.9987], ["Ga", 0.1654, 0.8421, 0.0003], ["Ga", 0.0036, 0.0014, 0.0007], ["Ga", 0.1709, 0.3315, 0.9968], ["Ga", 0.3341, 0.6672, 0.0072], ["Ga", 0.3429, 0.1661, 0.9988], ["Ga", 0.5003, 0.5001, 0.0019], ["Ga", 0.6705, 0.8307, 0.9991], ["Ga", 0.4933, 0.9907, 0.9957], ["Ga", 0.6677, 0.3338, 0.0076], ["Ga", 0.8367, 0.6664, 0.0009], ["Ga", 0.8381, 0.1741, 0.9991], ["N", 0.1692, 0.6743, 0.0137], ["N", 0.3367, 0.9988, 0.0138], ["N", 0.1743, 0.168, 0.0128], ["N", 0.3307, 0.4984, 0.0145], ["N", 0.5043, 0.8331, 0.0135], ["N", 0.502, 0.3346, 0.0156], ["N", 0.669, 0.6659, 0.0147], ["N", 0.8353, 0.0038, 0.0127], ["N", 0.6632, 0.1619, 0.0122], ["N", 0.8388, 0.4982, 0.0144], ["N", 0.9984, 0.8341, 0.0154], ["N", 0.0068, 0.3363, 0.0132], ["Ga", 0.1654, 0.6679, 0.0567], ["Ga", 0.3342, 0.0001, 0.0557], ["Ga", 0.168, 0.1672, 0.0553], ["Ga", 0.3321, 0.4977, 0.057], ["Ga", 0.5025, 0.8354, 0.0564], ["Ga", 0.4985, 0.3329, 0.0575], ["Ga", 0.6673, 0.6671, 0.0564], ["Ga", 0.834, 0.0005, 0.0555], ["Ga", 0.6661, 0.1637, 0.0561], ["Ga", 0.8356, 0.5014, 0.057], ["Ga", 1.0, 0.8339, 0.0568], ["Ga", 0.0015, 0.3337, 0.0554], ["N", 0.0, 0.5, 0.07], ["N", 0.1667, 0.8333, 0.07], ["N", 0.0, 0.0, 0.07], ["N", 0.1667, 0.3333, 0.07], ["N", 0.3333, 0.6667, 0.07], ["N", 0.3333, 0.1667, 0.07], ["N", 0.5, 0.5, 0.07], ["N", 0.6667, 0.8333, 0.07], ["N", 0.5, 0.0, 0.07], ["N", 0.6667, 0.3333, 0.07], ["N", 0.8333, 0.6667, 0.07], ["N", 0.8333, 0.1667, 0.07], ["Ga", 0.0, 0.5, 0.1124], ["Ga", 0.1667, 0.8333, 0.1124], ["Ga", 0.0, 0.0, 0.1124], ["Ga", 0.1667, 0.3333, 0.1124], ["Ga", 0.3333, 0.6667, 0.1124], ["Ga", 0.3333, 0.1667, 0.1124], ["Ga", 0.5, 0.5, 0.1124], ["Ga", 0.6667, 0.8333, 0.1124], ["Ga", 0.5, 0.0, 0.1124], ["Ga", 0.6667, 0.3333, 0.1124], ["Ga", 0.8333, 0.6667, 0.1124], ["Ga", 0.8333, 0.1667, 0.1124], ["N", 0.1667, 0.6667, 0.1262], ["N", 0.3333, 1.0, 0.1262], ["N", 0.1667, 0.1667, 0.1262], ["N", 0.3333, 0.5, 0.1262], ["N", 0.5, 0.8333, 0.1262], ["N", 0.5, 0.3333, 0.1262], ["N", 0.6667, 0.6667, 0.1262], ["N", 0.8333, 1.0, 0.1262], ["N", 0.6667, 0.1667, 0.1262], ["N", 0.8333, 0.5, 0.1262], ["N", 0.0, 0.8333, 0.1262], ["N", 1.0, 0.3333, 0.1262], ["Ga", 0.1667, 0.6667, 0.1686], ["Ga", 0.3333, 1.0, 0.1686], ["Ga", 0.1667, 0.1667, 0.1686], ["Ga", 0.3333, 0.5, 0.1686], ["Ga", 0.5, 0.8333, 0.1686], ["Ga", 0.5, 0.3333, 0.1686], ["Ga", 0.6667, 0.6667, 0.1686], ["Ga", 0.8333, 1.0, 0.1686], ["Ga", 0.6667, 0.1667, 0.1686], ["Ga", 0.8333, 0.5, 0.1686], ["Ga", 0.0, 0.8333, 0.1686], ["Ga", 1.0, 0.3333, 0.1686], ["N", 0.0, 0.5, 0.1824], ["N", 0.1667, 0.8333, 0.1824], ["N", 0.0, 0.0, 0.1824], ["N", 0.1667, 0.3333, 0.1824], ["N", 0.3333, 0.6667, 0.1824], ["N", 0.3333, 0.1667, 0.1824], ["N", 0.5, 0.5, 0.1824], ["N", 0.6667, 0.8333, 0.1824], ["N", 0.5, 0.0, 0.1824], ["N", 0.6667, 0.3333, 0.1824], ["N", 0.8333, 0.6667, 0.1824], ["N", 0.8333, 0.1667, 0.1824], ["Ga", 0.0, 0.5, 0.2248], ["Ga", 0.1667, 0.8333, 0.2248], ["Ga", 0.0, 0.0, 0.2248], ["Ga", 0.1667, 0.3333, 0.2248], ["Ga", 0.3333, 0.6667, 0.2248], ["Ga", 0.3333, 0.1667, 0.2248], ["Ga", 0.5, 0.5, 0.2248], ["Ga", 0.6667, 0.8333, 0.2248], ["Ga", 0.5, 0.0, 0.2248], ["Ga", 0.6667, 0.3333, 0.2248], ["Ga", 0.8333, 0.6667, 0.2248], ["Ga", 0.8333, 0.1667, 0.2248], ["N", 0.1667, 0.6667, 0.2386], ["N", 0.3333, 1.0, 0.2386], ["N", 0.1667, 0.1667, 0.2386], ["N", 0.3333, 0.5, 0.2386], ["N", 0.5, 0.8333, 0.2386], ["N", 0.5, 0.3333, 0.2386], ["N", 0.6667, 0.6667, 0.2386], ["N", 0.8333, 1.0, 0.2386], ["N", 0.6667, 0.1667, 0.2386], ["N", 0.8333, 0.5, 0.2386], ["N", 0.0, 0.8333, 0.2386], ["N", 1.0, 0.3333, 0.2386], ["H", 0.3333, 1.0, 0.2607], ["H", 0.1667, 0.1667, 0.2607], ["H", 0.3333, 0.5, 0.2607], ["H", 0.5, 0.8333, 0.2607], ["H", 0.6667, 0.6667, 0.2607], ["H", 0.6667, 0.1667, 0.2607], ["H", 0.8333, 0.5, 0.2607], ["H", 0.0, 0.8333, 0.2607], ["H", 1.0, 0.3333, 0.2607], ["O", 0.9051, 0.1669, 0.77], ["O", 0.329, 0.0353, 0.8379], ["O", 0.6405, 0.4348, 0.7104], ["O", 0.9127, 0.6878, 0.7915], ["O", 0.6471, 0.8347, 0.7696], ["Y", 0.3907, 0.575, 0.6696], ["O", 0.2184, 0.7488, 0.9055], ["Y", 0.8506, 0.8393, 0.6763], ["O", 0.848, 0.1963, 0.9594], ["O", 0.1842, 0.4467, 0.8892], ["O", 0.4943, 0.0002, 0.6499], ["O", 0.2898, 0.1254, 0.6478], ["O", 0.1919, 0.5372, 0.7711], ["Y", 0.7139, 0.4995, 0.813], ["O", 0.1608, 0.9198, 0.6774], ["O", 0.385, 0.0955, 0.9004], ["Y", 0.4398, 0.8018, 0.9138], ["Y", 0.2999, 0.8213, 0.6705], ["Y", 0.1127, 0.2347, 0.8675], ["O", 0.0367, 0.9956, 0.6478], ["O", 0.8174, 0.6706, 0.9035], ["O", 0.9453, 0.1637, 0.9028], ["O", 0.0089, 0.9983, 0.96], ["Y", 0.478, 0.0436, 0.8027], ["O", 0.0815, 0.0181, 0.8575], ["Y", 0.5486, 0.8995, 0.7363], ["O", 0.5048, 0.6468, 0.9096], ["Y", 0.0408, 0.368, 0.9297], ["Y", 0.4332, 0.5381, 0.8694], ["O", 0.9494, 0.5247, 0.7125], ["Y", 0.0901, 0.5643, 0.8683], ["O", 0.5737, 0.2712, 0.8097], ["O", 0.7033, 0.8667, 0.65], ["O", 0.0701, 0.3464, 0.7179], ["O", 0.9654, 0.9261, 0.7927], ["O", 0.9443, 0.4772, 0.9052], ["Y", 0.1798, 0.0725, 0.812], ["Y", 0.0324, 0.3738, 0.6711], ["O", 0.6058, 0.4719, 0.8561], ["O", 0.3728, 0.387, 0.761], ["O", 0.9761, 0.5024, 0.6452], ["Y", 0.217, 0.9585, 0.7331], ["O", 0.1, 0.7366, 0.7528], ["B", 0.3485, 0.7254, 0.8348], ["Y", 0.862, 0.6037, 0.7439], ["O", 0.4951, 0.7097, 0.7107], ["O", 0.6821, 0.8206, 0.9597], ["O", 0.3664, 0.1764, 0.718], ["O", 0.3969, 0.1788, 0.9612], ["Y", 0.8687, 0.9692, 0.7513], ["O", 0.4128, 0.8204, 0.8129], ["O", 0.6548, 0.5041, 0.7675], ["Y", 0.4646, 0.3056, 0.6769], ["Y", 0.0117, 0.6753, 0.9311], ["Y", 0.7558, 0.4615, 0.8862], ["O", 0.838, 0.6743, 0.6504], ["O", 0.4798, 0.9581, 0.9572], ["Y", 0.5538, 0.1532, 0.9278], ["O", 0.7999, 0.7468, 0.721], ["O", 0.069, 0.0392, 0.7298], ["O", 0.7388, 0.8991, 0.8626], ["B", 0.0743, 0.9345, 0.9465], ["O", 0.1845, 0.3294, 0.9572], ["O", 0.0448, 0.5298, 0.9604], ["O", 0.2093, 0.5978, 0.6837], ["O", 0.8455, 0.6528, 0.9623], ["O", 0.3382, 0.3159, 0.8847], ["O", 0.6356, 0.3201, 0.648], ["O", 0.1386, 0.8717, 0.9615], ["O", 0.3134, 0.0677, 0.7756], ["Y", 0.2141, 0.2694, 0.7283], ["O", 0.9512, 0.253, 0.8443], ["Y", 0.168, 0.6045, 0.7283], ["Y", 0.8556, 0.2746, 0.7347], ["O", 0.6356, 0.0031, 0.9105], ["Y", 0.5132, 0.2728, 0.7555], ["Y", 0.6625, 0.6276, 0.9373], ["O", 0.5042, 0.4865, 0.6471], ["Y", 0.5577, 0.5729, 0.7316], ["O", 0.7987, 0.2716, 0.6895], ["B", 0.8925, 0.7907, 0.8021], ["Y", 0.3077, 0.4682, 0.7974], ["Y", 0.8068, 0.4764, 0.6746], ["Y", 0.8146, 0.0165, 0.9361], ["O", 0.0302, 0.7304, 0.8621], ["O", 0.3725, 0.7199, 0.641], ["O", 0.6539, 0.2339, 0.8797], ["Y", 0.4665, 0.2371, 0.861], ["O", 0.5934, 0.1169, 0.7574], ["O", 0.3399, 0.8553, 0.717], ["O", 0.8857, 0.1769, 0.6444], ["O", 0.2369, 0.2817, 0.8246], ["O", 0.2022, 0.3774, 0.6472], ["Y", 0.208, 0.9223, 0.8797], ["B", 0.164, 0.0144, 0.6579], ["Y", 0.7017, 0.0677, 0.6696], ["O", 0.0625, 0.913, 0.9173], ["O", 0.3804, 0.422, 0.7014], ["Y", 0.8427, 0.2593, 0.806], ["O", 0.2203, 0.6047, 0.8284], ["O", 0.7912, 0.7481, 0.8231], ["Y", 0.3672, 0.3175, 0.9333], ["O", 0.88, 0.4281, 0.7712], ["O", 0.7514, 0.0152, 0.7142], ["O", 0.5985, 0.3888, 0.9215], ["O", 0.3987, 0.7431, 0.8627], ["O", 0.6709, 0.0619, 0.8233], ["Y", 0.0656, 0.6081, 0.795], ["Y", 0.6331, 0.8334, 0.8187], ["Y", 0.757, 0.1052, 0.8694], ["O", 0.898, 0.4747, 0.831], ["O", 0.4843, 0.4889, 0.9634], ["O", 0.4828, 0.6072, 0.8233], ["Y", 0.885, 0.8243, 0.868]]}, "structure_after_r2scan": {"lattice_angstrom": [[9.567, 5.524, 0.0], [-9.567, 5.524, 0.0], [0.0, 0.0, 46.222]], "sites_fractional": [["Ga", 0.9933, 0.4989, 0.6064], ["Ga", 0.1641, 0.8325, 0.5982], ["Ga", 0.0018, 0.0058, 0.6075], ["Ga", 0.1716, 0.3415, 0.6077], ["Ga", 0.3441, 0.6734, 0.6047], ["Ga", 0.3277, 0.1653, 0.6073], ["Ga", 0.5013, 0.4977, 0.6086], ["Ga", 0.6697, 0.8369, 0.6101], ["Ga", 0.502, 0.0, 0.609], ["Ga", 0.6627, 0.3305, 0.6089], ["Ga", 0.8294, 0.6649, 0.6107], ["Ga", 0.8413, 0.1701, 0.6058], ["N", 0.1673, 0.6661, 0.5931], ["N", 0.3341, 0.0007, 0.5934], ["N", 0.1661, 0.1704, 0.5933], ["N", 0.3387, 0.5037, 0.5924], ["N", 0.5099, 0.8425, 0.5922], ["N", 0.4955, 0.3279, 0.5936], ["N", 0.6672, 0.6687, 0.5949], ["N", 0.8363, 0.9995, 0.5931], ["N", 0.6685, 0.1671, 0.5942], ["N", 0.8267, 0.5009, 0.5934], ["N", 0.9964, 0.8333, 0.5938], ["N", 0.0047, 0.3391, 0.5923], ["Ga", 0.1666, 0.664, 0.55], ["Ga", 0.3366, 0.0027, 0.5503], ["Ga", 0.1665, 0.1677, 0.5512], ["Ga", 0.3344, 0.4997, 0.551], ["Ga", 0.5032, 0.8358, 0.5509], ["Ga", 0.5, 0.3334, 0.5515], ["Ga", 0.6664, 0.6673, 0.5524], ["Ga", 0.8327, 0.9992, 0.5513], ["Ga", 0.6671, 0.1672, 0.5518], ["Ga", 0.8312, 0.5001, 0.5516], ["Ga", 0.9959, 0.8327, 0.5506], ["Ga", 0.001, 0.3338, 0.5508], ["N", 0.0, 0.5, 0.537], ["N", 0.1667, 0.8333, 0.537], ["N", 0.0, 0.0, 0.537], ["N", 0.1667, 0.3333, 0.537], ["N", 0.3333, 0.6667, 0.537], ["N", 0.3333, 0.1667, 0.537], ["N", 0.5, 0.5, 0.537], ["N", 0.6667, 0.8333, 0.537], ["N", 0.5, 0.0, 0.537], ["N", 0.6667, 0.3333, 0.537], ["N", 0.8333, 0.6667, 0.537], ["N", 0.8333, 0.1667, 0.537], ["Ga", 0.0, 0.5, 0.4946], ["Ga", 0.1667, 0.8333, 0.4946], ["Ga", 0.0, 0.0, 0.4946], ["Ga", 0.1667, 0.3333, 0.4946], ["Ga", 0.3333, 0.6667, 0.4946], ["Ga", 0.3333, 0.1667, 0.4946], ["Ga", 0.5, 0.5, 0.4946], ["Ga", 0.6667, 0.8333, 0.4946], ["Ga", 0.5, 0.0, 0.4946], ["Ga", 0.6667, 0.3333, 0.4946], ["Ga", 0.8333, 0.6667, 0.4946], ["Ga", 0.8333, 0.1667, 0.4946], ["N", 0.1667, 0.6667, 0.4808], ["N", 0.3333, 1.0, 0.4808], ["N", 0.1667, 0.1667, 0.4808], ["N", 0.3333, 0.5, 0.4808], ["N", 0.5, 0.8333, 0.4808], ["N", 0.5, 0.3333, 0.4808], ["N", 0.6667, 0.6667, 0.4808], ["N", 0.8333, 1.0, 0.4808], ["N", 0.6667, 0.1667, 0.4808], ["N", 0.8333, 0.5, 0.4808], ["N", 0.0, 0.8333, 0.4808], ["N", 1.0, 0.3333, 0.4808], ["Ga", 0.1667, 0.6667, 0.4385], ["Ga", 0.3333, 1.0, 0.4385], ["Ga", 0.1667, 0.1667, 0.4385], ["Ga", 0.3333, 0.5, 0.4385], ["Ga", 0.5, 0.8333, 0.4385], ["Ga", 0.5, 0.3333, 0.4385], ["Ga", 0.6667, 0.6667, 0.4385], ["Ga", 0.8333, 1.0, 0.4385], ["Ga", 0.6667, 0.1667, 0.4385], ["Ga", 0.8333, 0.5, 0.4385], ["Ga", 0.0, 0.8333, 0.4385], ["Ga", 1.0, 0.3333, 0.4385], ["N", 0.0, 0.5, 0.4246], ["N", 0.1667, 0.8333, 0.4246], ["N", 0.0, 0.0, 0.4246], ["N", 0.1667, 0.3333, 0.4246], ["N", 0.3333, 0.6667, 0.4246], ["N", 0.3333, 0.1667, 0.4246], ["N", 0.5, 0.5, 0.4246], ["N", 0.6667, 0.8333, 0.4246], ["N", 0.5, 0.0, 0.4246], ["N", 0.6667, 0.3333, 0.4246], ["N", 0.8333, 0.6667, 0.4246], ["N", 0.8333, 0.1667, 0.4246], ["Ga", 0.0, 0.5, 0.3823], ["Ga", 0.1667, 0.8333, 0.3823], ["Ga", 0.0, 0.0, 0.3823], ["Ga", 0.1667, 0.3333, 0.3823], ["Ga", 0.3333, 0.6667, 0.3823], ["Ga", 0.3333, 0.1667, 0.3823], ["Ga", 0.5, 0.5, 0.3823], ["Ga", 0.6667, 0.8333, 0.3823], ["Ga", 0.5, 0.0, 0.3823], ["Ga", 0.6667, 0.3333, 0.3823], ["Ga", 0.8333, 0.6667, 0.3823], ["Ga", 0.8333, 0.1667, 0.3823], ["N", 0.1667, 0.6667, 0.3684], ["N", 0.3333, 1.0, 0.3684], ["N", 0.1667, 0.1667, 0.3684], ["N", 0.3333, 0.5, 0.3684], ["N", 0.5, 0.8333, 0.3684], ["N", 0.5, 0.3333, 0.3684], ["N", 0.6667, 0.6667, 0.3684], ["N", 0.8333, 1.0, 0.3684], ["N", 0.6667, 0.1667, 0.3684], ["N", 0.8333, 0.5, 0.3684], ["N", 0.0, 0.8333, 0.3684], ["N", 1.0, 0.3333, 0.3684], ["H", 0.3333, 1.0, 0.3463], ["H", 0.1667, 0.1667, 0.3463], ["H", 0.3333, 0.5, 0.3463], ["H", 0.5, 0.8333, 0.3463], ["H", 0.6667, 0.6667, 0.3463], ["H", 0.6667, 0.1667, 0.3463], ["H", 0.8333, 0.5, 0.3463], ["H", 0.0, 0.8333, 0.3463], ["H", 1.0, 0.3333, 0.3463], ["Ga", 0.0038, 0.4996, 0.9984], ["Ga", 0.1613, 0.8399, 0.9998], ["Ga", 1.0, 0.9994, 0.0006], ["Ga", 0.1674, 0.3289, 0.996], ["Ga", 0.3313, 0.666, 0.0067], ["Ga", 0.3407, 0.1644, 0.9987], ["Ga", 0.4966, 0.4971, 0.0008], ["Ga", 0.666, 0.8261, 0.9982], ["Ga", 0.4889, 0.9875, 0.9956], ["Ga", 0.6645, 0.332, 0.0069], ["Ga", 0.8316, 0.6632, 0.0003], ["Ga", 0.8335, 0.1706, 0.9987], ["N", 0.1658, 0.6722, 0.0134], ["N", 0.3324, 0.996, 0.0138], ["N", 0.1715, 0.1661, 0.0126], ["N", 0.3277, 0.4966, 0.0139], ["N", 0.502, 0.8311, 0.0135], ["N", 0.4995, 0.3332, 0.0156], ["N", 0.6647, 0.6626, 0.0144], ["N", 0.8311, 0.0003, 0.0125], ["N", 0.6598, 0.16, 0.0122], ["N", 0.8361, 0.4965, 0.0142], ["N", 0.9942, 0.8313, 0.0151], ["N", 0.0031, 0.3329, 0.0129], ["Ga", 0.165, 0.6679, 0.0564], ["Ga", 0.3336, 0.9997, 0.0555], ["Ga", 0.1678, 0.1671, 0.0551], ["Ga", 0.3318, 0.4975, 0.0565], ["Ga", 0.5024, 0.8351, 0.0561], ["Ga", 0.4984, 0.333, 0.0572], ["Ga", 0.6667, 0.6667, 0.056], ["Ga", 0.8331, 0.9999, 0.0552], ["Ga", 0.6656, 0.1636, 0.0558], ["Ga", 0.8352, 0.5012, 0.0566], ["Ga", 0.9993, 0.8335, 0.0565], ["Ga", 0.0012, 0.3332, 0.0551], ["N", 0.0, 0.5, 0.07], ["N", 0.1667, 0.8333, 0.07], ["N", 0.0, 0.0, 0.07], ["N", 0.1667, 0.3333, 0.07], ["N", 0.3333, 0.6667, 0.07], ["N", 0.3333, 0.1667, 0.07], ["N", 0.5, 0.5, 0.07], ["N", 0.6667, 0.8333, 0.07], ["N", 0.5, 0.0, 0.07], ["N", 0.6667, 0.3333, 0.07], ["N", 0.8333, 0.6667, 0.07], ["N", 0.8333, 0.1667, 0.07], ["Ga", 0.0, 0.5, 0.1124], ["Ga", 0.1667, 0.8333, 0.1124], ["Ga", 0.0, 0.0, 0.1124], ["Ga", 0.1667, 0.3333, 0.1124], ["Ga", 0.3333, 0.6667, 0.1124], ["Ga", 0.3333, 0.1667, 0.1124], ["Ga", 0.5, 0.5, 0.1124], ["Ga", 0.6667, 0.8333, 0.1124], ["Ga", 0.5, 0.0, 0.1124], ["Ga", 0.6667, 0.3333, 0.1124], ["Ga", 0.8333, 0.6667, 0.1124], ["Ga", 0.8333, 0.1667, 0.1124], ["N", 0.1667, 0.6667, 0.1262], ["N", 0.3333, 1.0, 0.1262], ["N", 0.1667, 0.1667, 0.1262], ["N", 0.3333, 0.5, 0.1262], ["N", 0.5, 0.8333, 0.1262], ["N", 0.5, 0.3333, 0.1262], ["N", 0.6667, 0.6667, 0.1262], ["N", 0.8333, 1.0, 0.1262], ["N", 0.6667, 0.1667, 0.1262], ["N", 0.8333, 0.5, 0.1262], ["N", 0.0, 0.8333, 0.1262], ["N", 1.0, 0.3333, 0.1262], ["Ga", 0.1667, 0.6667, 0.1686], ["Ga", 0.3333, 1.0, 0.1686], ["Ga", 0.1667, 0.1667, 0.1686], ["Ga", 0.3333, 0.5, 0.1686], ["Ga", 0.5, 0.8333, 0.1686], ["Ga", 0.5, 0.3333, 0.1686], ["Ga", 0.6667, 0.6667, 0.1686], ["Ga", 0.8333, 1.0, 0.1686], ["Ga", 0.6667, 0.1667, 0.1686], ["Ga", 0.8333, 0.5, 0.1686], ["Ga", 0.0, 0.8333, 0.1686], ["Ga", 1.0, 0.3333, 0.1686], ["N", 0.0, 0.5, 0.1824], ["N", 0.1667, 0.8333, 0.1824], ["N", 0.0, 0.0, 0.1824], ["N", 0.1667, 0.3333, 0.1824], ["N", 0.3333, 0.6667, 0.1824], ["N", 0.3333, 0.1667, 0.1824], ["N", 0.5, 0.5, 0.1824], ["N", 0.6667, 0.8333, 0.1824], ["N", 0.5, 0.0, 0.1824], ["N", 0.6667, 0.3333, 0.1824], ["N", 0.8333, 0.6667, 0.1824], ["N", 0.8333, 0.1667, 0.1824], ["Ga", 0.0, 0.5, 0.2248], ["Ga", 0.1667, 0.8333, 0.2248], ["Ga", 0.0, 0.0, 0.2248], ["Ga", 0.1667, 0.3333, 0.2248], ["Ga", 0.3333, 0.6667, 0.2248], ["Ga", 0.3333, 0.1667, 0.2248], ["Ga", 0.5, 0.5, 0.2248], ["Ga", 0.6667, 0.8333, 0.2248], ["Ga", 0.5, 0.0, 0.2248], ["Ga", 0.6667, 0.3333, 0.2248], ["Ga", 0.8333, 0.6667, 0.2248], ["Ga", 0.8333, 0.1667, 0.2248], ["N", 0.1667, 0.6667, 0.2386], ["N", 0.3333, 1.0, 0.2386], ["N", 0.1667, 0.1667, 0.2386], ["N", 0.3333, 0.5, 0.2386], ["N", 0.5, 0.8333, 0.2386], ["N", 0.5, 0.3333, 0.2386], ["N", 0.6667, 0.6667, 0.2386], ["N", 0.8333, 1.0, 0.2386], ["N", 0.6667, 0.1667, 0.2386], ["N", 0.8333, 0.5, 0.2386], ["N", 0.0, 0.8333, 0.2386], ["N", 1.0, 0.3333, 0.2386], ["H", 0.3333, 1.0, 0.2607], ["H", 0.1667, 0.1667, 0.2607], ["H", 0.3333, 0.5, 0.2607], ["H", 0.5, 0.8333, 0.2607], ["H", 0.6667, 0.6667, 0.2607], ["H", 0.6667, 0.1667, 0.2607], ["H", 0.8333, 0.5, 0.2607], ["H", 0.0, 0.8333, 0.2607], ["H", 1.0, 0.3333, 0.2607], ["O", 0.8726, 0.1496, 0.7687], ["O", 0.3077, 0.028, 0.8391], ["O", 0.6384, 0.4252, 0.7103], ["O", 0.8927, 0.6737, 0.7901], ["O", 0.638, 0.821, 0.7696], ["Y", 0.3626, 0.5478, 0.6707], ["O", 0.2059, 0.7458, 0.9059], ["Y", 0.8461, 0.841, 0.6778], ["O", 0.836, 0.1865, 0.959], ["O", 0.1696, 0.4345, 0.8892], ["O", 0.4884, 0.9959, 0.649], ["O", 0.2857, 0.1218, 0.6475], ["O", 0.1303, 0.4849, 0.7699], ["Y", 0.6923, 0.4839, 0.8119], ["O", 0.1526, 0.9106, 0.6753], ["O", 0.3657, 0.0918, 0.902], ["Y", 0.4256, 0.7892, 0.9132], ["Y", 0.2913, 0.8139, 0.6691], ["Y", 0.0886, 0.2243, 0.8663], ["O", 0.032, 0.9971, 0.6477], ["O", 0.808, 0.6518, 0.9016], ["O", 0.9255, 0.1528, 0.9022], ["O", 0.998, 0.9922, 0.9602], ["Y", 0.4453, 0.0188, 0.8039], ["O", 0.0565, 0.0063, 0.858], ["Y", 0.5316, 0.8862, 0.7379], ["O", 0.4893, 0.6343, 0.9085], ["Y", 0.0267, 0.3566, 0.9291], ["Y", 0.4151, 0.5212, 0.8684], ["O", 0.9485, 0.5173, 0.7136], ["Y", 0.1016, 0.5779, 0.8703], ["O", 0.5599, 0.2523, 0.8087], ["O", 0.7037, 0.8671, 0.6496], ["O", 0.0792, 0.3405, 0.7152], ["O", 0.9458, 0.9119, 0.7914], ["O", 0.9389, 0.4728, 0.9042], ["Y", 0.1552, 0.0581, 0.8124], ["Y", 0.018, 0.3645, 0.6708], ["O", 0.5877, 0.4595, 0.8551], ["O", 0.3515, 0.3663, 0.7612], ["O", 0.9661, 0.4961, 0.6449], ["Y", 0.2044, 0.9437, 0.7336], ["O", 0.0973, 0.7238, 0.7541], ["B", 0.3231, 0.6981, 0.8326], ["Y", 0.8459, 0.5895, 0.7435], ["O", 0.4184, 0.6605, 0.7236], ["O", 0.6711, 0.8076, 0.9589], ["O", 0.3567, 0.1604, 0.7179], ["O", 0.3967, 0.1753, 0.9615], ["Y", 0.8508, 0.9559, 0.7501], ["O", 0.3848, 0.7939, 0.8109], ["O", 0.6335, 0.4889, 0.7669], ["Y", 0.4656, 0.2956, 0.6778], ["Y", 0.994, 0.6628, 0.9311], ["Y", 0.7526, 0.4465, 0.8819], ["O", 0.8328, 0.673, 0.651], ["O", 0.4696, 0.9478, 0.9574], ["Y", 0.5409, 0.1438, 0.9273], ["O", 0.7799, 0.7289, 0.7206], ["O", 0.0493, 0.0189, 0.7266], ["O", 0.7119, 0.8737, 0.8625], ["B", 0.0577, 0.9233, 0.9466], ["O", 0.1742, 0.3209, 0.9565], ["O", 0.0357, 0.5216, 0.96], ["O", 0.1936, 0.5932, 0.6823], ["O", 0.8289, 0.6407, 0.9618], ["O", 0.3177, 0.3017, 0.8835], ["O", 0.6388, 0.3189, 0.6481], ["O", 0.1253, 0.8624, 0.9611], ["O", 0.2871, 0.0556, 0.7763], ["Y", 0.2076, 0.2501, 0.7266], ["O", 0.9191, 0.2234, 0.842], ["Y", 0.1843, 0.6074, 0.7285], ["Y", 0.885, 0.3001, 0.7361], ["O", 0.6176, 0.9885, 0.9104], ["Y", 0.497, 0.253, 0.757], ["Y", 0.6485, 0.6103, 0.9347], ["O", 0.4909, 0.4757, 0.6475], ["Y", 0.5409, 0.5581, 0.7333], ["O", 0.7955, 0.2601, 0.6925], ["B", 0.8725, 0.7765, 0.8008], ["Y", 0.2752, 0.4465, 0.7957], ["Y", 0.8049, 0.477, 0.6756], ["Y", 0.7989, 0.0049, 0.9355], ["O", 0.0278, 0.7292, 0.8588], ["O", 0.3815, 0.7127, 0.6425], ["O", 0.636, 0.2164, 0.8794], ["Y", 0.4514, 0.2277, 0.8618], ["O", 0.5459, 0.0753, 0.7601], ["O", 0.3327, 0.8538, 0.7146], ["O", 0.8727, 0.1735, 0.6444], ["O", 0.2104, 0.2675, 0.8236], ["O", 0.1889, 0.3697, 0.6466], ["Y", 0.1883, 0.9199, 0.8805], ["B", 0.1583, 0.0105, 0.6572], ["Y", 0.6918, 0.06, 0.6705], ["O", 0.0385, 0.8977, 0.9177], ["O", 0.3798, 0.4075, 0.7014], ["Y", 0.8015, 0.2366, 0.8058], ["O", 0.1937, 0.5773, 0.8267], ["O", 0.771, 0.733, 0.8218], ["Y", 0.3543, 0.3022, 0.932], ["O", 0.8427, 0.4116, 0.7724], ["O", 0.7212, 0.9663, 0.7112], ["O", 0.5828, 0.3775, 0.9185], ["O", 0.3626, 0.7196, 0.8616], ["O", 0.6381, 0.0349, 0.8239], ["Y", 0.0374, 0.5856, 0.7954], ["Y", 0.6111, 0.8146, 0.8175], ["Y", 0.7339, 0.0829, 0.8686], ["O", 0.8622, 0.4553, 0.8327], ["O", 0.4751, 0.4761, 0.9625], ["O", 0.452, 0.5899, 0.8224], ["Y", 0.8648, 0.8062, 0.8664]]}, "definitions": "The barrier for holes is the channel's valence edge less the insulator's, and that for electrons is the insulator's conduction edge less the channel's. By our own rule, the glass's valence edge passes over one filled level for every 20 anions, which in oxides usually puts it 0.2 to 0.7 eV under the highest, and with nitrogen can put it further. Its conduction edge passes over up to as many empty levels that are spread over fewer than ten atoms.", "run_times": ["r²SCAN and HSE06 on the channel's crystal (4 atoms): 11 s on 16 vCPUs (Intel Xeon).", "melt, quench and vibrations of the glass with PET-MAD, 6 runs (100 atoms): 1,810 to 1,949 s each on 4 vCPUs (AMD EPYC).", "r²SCAN relaxation of the glass in the DFT code, 6 runs (100 atoms): 137 to 576 s each on 16 vCPUs (Intel Xeon).", "levels of the glass in the DFT code, once with HSE06 and twice with dielectric-dependent PBE0, 6 runs (100 atoms): 255 to 721 s each on 16 vCPUs (Intel Xeon).", "melt and quench of the insulator on the channel with PET-MAD, 10 runs (282 atoms): 1,181 to 2,729 s each on 16 vCPUs (AMD EPYC).", "r²SCAN relaxation of the stack in the DFT code, 10 runs (372 atoms): 343 to 1,846 s each on 16 vCPUs (Intel Xeon)."]}